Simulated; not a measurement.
{"formula": "La3Zn2In2", "space_group": "C2/m", "property": "orbital make-up of the electronic states", "method": {"name": "r²SCAN, with Löwdin's projections of the states", "program": "our DFT code", "known_error": "In our tests on 61 crystals, our DFT code and VASP agreed within 0.05 eV on a centre and 1 point on a share nine times in ten, but another choice of orbitals often changes a share by 10 to 60% of itself, and typically moves a centre by 0.1 eV, or by 0.3 for an early metal's d and 0.7 for a metal's p."}, "notes": ["Our DFT code projects the states on free atoms' orbitals, made orthogonal by Löwdin's method, and our own script averages over energy, so counts and shares are approximate.", "A shell's centre is the mean energy of the middle 80% of its filled states, over all its element's atoms, and its marks are the means around their 10% and 90% points. Its count includes its share of the bonds, so a formally empty shell has one too.", "In our tests against measurement (in arXiv:1505.05245 and arXiv:2007.11150), r²SCAN put the d states of Zn and Cd 1.6 to 3.2 eV too high.", "Energies are from the Fermi level, and states are counted down to −12 eV, or −17 for La 5d, Zn 3d, In 5s and In 5p. A shell may have gaps between its marks, so its centre is a mean and needn't be a level. Weight in a distant band can pull a mark far out, and the centre too.", "Densities of states are of both spins, and are converged to about 5%, except beside narrow peaks and in dips. Those at the Fermi level are averaged over about 0.1 eV, so beside a steep edge they take in its tail.", "The rest of the states lies in shells that aren't named, such as most elements' outer s, or in no orbital, as between the atoms. Most metals' empty p shells aren't projected on, so their neighbours' counts and shares take in part of that weight.", "The d shell of La is wide enough to take in part of the neighbours' states, so its weight in the filled states and at the Fermi level can be too high.", "The f shell of La is empty in the free atom, so its count is mixed in from other states, and its weight in the filled states and at the Fermi level depends much on the projection.", "These states are calculated without spin–orbit coupling, which would split In 5p."], "caution": "The crystal's structure or ground state is in some doubt; see the notes after the results.", "structure": {"cell": {"a": 12.472, "b": 4.027, "c": 8.677, "beta": 113.71}, "sites": [["La", "2a", 0, 0, 0], ["La", "4i", 0.1979, 0, 0.6572], ["Zn", "4i", 0.3138, 0, 0.0579], ["In", "4i", 0.4713, 0, 0.6601]], "relaxed_in": "r²SCAN", "starting_structure": "a calculated one from the Alexandria database"}, "values": {"filled_shells": {"La 5d": {"electrons_per_atom": 2.3, "centre_eV": -1.48, "lower_mark_eV": -5.1, "upper_mark_eV": -0.2}, "La 4f": {"electrons_per_atom": 0.1, "centre_eV": -1.03, "lower_mark_eV": -3.9, "upper_mark_eV": -0.1}, "Zn 3d": {"electrons_per_atom": 9.9, "centre_eV": -7.3, "lower_mark_eV": -7.7, "upper_mark_eV": -7.0}, "In 5s": {"electrons_per_atom": 1.2, "centre_eV": -5.31, "lower_mark_eV": -6.8, "upper_mark_eV": -2.8}, "In 5p": {"electrons_per_atom": 2.2, "centre_eV": -1.49, "lower_mark_eV": -4.3, "upper_mark_eV": -0.3}}, "states_at_the_fermi_level_per_eV_per_atom": 0.87, "mean_states_per_eV_per_atom_in_ranges_from_the_fermi_level": {"−1.5 to 0 eV": 0.83, "−0.3 to 0 eV": 0.89, "0 to 0.3 eV": 0.89, "0 to 1.5 eV": 0.81}, "shares_at_the_fermi_level_percent": {"La 5d": 62, "In 5p": 18, "La 4f": 5, "In 5s": 1, "the rest": 14}, "states_at_the_fermi_level_per_eV_per_atom_of_its_element": {"La 5d": 1.26, "La 4f": 0.092, "Zn 3d": 0.013, "In 5s": 0.023, "In 5p": 0.56}}, "ground_state": {"method": "r²SCAN", "program": "our DFT code", "energy_above_hull_meV_per_atom": 61, "magnetic_order": "ferromagnetic", "kind_of_order_is_decided_in_this_method": false}, "notes_on_the_results": {"notes": ["Within 1.5 eV of the Fermi level the density of states, per eV and atom and averaged over about 0.1 eV, is highest (1.27) at the upper end of that range. Within 1.5 eV of the Fermi level it is lowest (0.56) at the lower end of that range.", "The remaining notes are on the crystal's structure and ground state.", "Started from a learned potential's guess instead, DFT relaxes the crystal into another form, with space group C2/m and 28.24 Å³ per atom, which is 9 meV per atom lower, and which the energy above the hull doesn't count.", "The magnetic order is undecided, since a rougher run with opposed spins, which are slight within the atomic spheres, ended near or below parallel spins and wasn't followed up. DFT often gives a metal weak moments that the real one lacks, so this one's may not be real."]}, "run_times": {"this_property": ["Our DFT code, r²SCAN single point with density of states (7 atoms, 10×10×10 k-mesh, 18×18×18 k-mesh for the density of states, spin-polarised): 4.3 min on 16 vCPUs (AMD EPYC)."]}}